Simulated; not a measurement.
{"formula": "Sc5Mg4Pt4", "space_group": "I4/m", "property": "relaxed structure and formation energy", "method": {"name": "r²SCAN", "program": "dft", "known_error": "On alloys and other crystals with few anions or none in our tests, it missed measured formation enthalpies by 0.05 eV per atom and volumes by 1.5% on average. Its competing phases and elements may have used any of our builds. Put on one zero, their energies agreed within 0.13 meV per atom in nine of ten, but about one magnetic run in fifty ended in another state."}, "notes": ["A learned potential took the relaxation's first steps, and DFT finished it. No distortion of lower symmetry was looked for, except any that an order of spins or orbitals brings, so the crystal may be unstable against one.", "The values with spin–orbit coupling rest on a further run, with no atom moved. All the others leave it out.", "The hull is built from a list of measured and predicted phases of these elements, in the same method. Most of those were relaxed by a learned potential and then loosely by DFT, which in a few left the potential's cell as it was.", "In our tests the cohesive energies of 22 transition metals missed by 0.4 eV per atom on average, and a compound carries its elements' errors in proportion.", "The states at the Fermi level are averaged over about 0.1 eV.", "A label such as Sc1 counts that element's sites, in the structure's order.", "The formation energy is relative to hcp Sc (ferromagnetic in r²SCAN, unlike the real metal; the moments lower that metal by about 40 meV per Sc atom), hcp Mg and fcc Pt.", "Our list of phases has no other structure of this formula, so none was compared."], "values": {"formation_energy_eV_per_atom": -0.881, "energy_above_hull_meV_per_atom": 20, "cohesive_energy_eV_per_atom": 4.7, "band_gap_eV": 0.0, "states_at_fermi_level_per_eV_per_atom": 0.74, "unenhanced_sommerfeld_coefficient_mJ_per_K2_per_mol_of_atoms": 1.74, "density_g_per_cm3": 7.26, "volume_Å3_per_atom": 19.38, "magnetic_order": "none", "formation_energy_with_spin_orbit_eV_per_atom": -0.873, "band_gap_with_spin_orbit_eV": 0.0, "states_at_fermi_level_with_spin_orbit_per_eV_per_atom": 0.7, "dimensions_of_bonding": 3, "is_polar": false, "nearest_neighbours_Å": {"Mg–Pt": 2.67, "Sc–Pt": 2.7}, "neighbours": {"Sc1": "4 Pt at 2.70 Å and 8 Sc at 3.33 Å [cuboctahedron]", "Sc2": "5 Pt (1 at 2.75, 2 at 2.81 and 2 at 3.17 Å), 4 Mg (1 at 3.05, 2 at 3.13 and 1 at 3.15 Å) and 6 Sc (2 at 3.33, 2 at 3.51 and 2 at 3.65 Å)", "Mg": "3 Pt (1 at 2.67 and 2 at 2.76 Å), 4 Sc (1 at 3.05, 2 at 3.13 and 1 at 3.15 Å) and 5 Mg (1 at 3.07 and 4 at 3.11 Å) [distorted cuboctahedron]", "Pt": "3 Mg (1 at 2.67 and 2 at 2.76 Å) and 6 Sc (4 at 2.70 to 2.81 and 2 at 3.17 Å)"}, "shortest_distances_of_other_pairs_Å": {"Pt–Pt": 3.82}, "lowest_mixture_of_other_formulas": [{"formula": "ScMgPt", "space_group": "Pnma", "share_of_atoms": 0.692, "formation_energy_eV_per_atom": -0.952, "structure_is_from": "our own calculations"}, {"formula": "Sc2Pt", "space_group": "Pnma", "share_of_atoms": 0.231, "formation_energy_eV_per_atom": -1.047, "structure_is_from": "the Materials Project"}, {"formula": "Mg", "share_of_atoms": 0.077}], "energy_above_that_mixture_meV_per_atom": 20}, "structure": {"cell": {"a": 10.644, "c": 4.448}, "sites": [["Sc", "2a", 0, 0, 0], ["Sc", "8h", 0.303, 0.3751, 0], ["Mg", "8h", 0.1072, 0.5964, 0], ["Pt", "8h", 0.083, 0.2397, 0]], "relaxed_in": "r²SCAN", "before_relaxation": {"source": "a calculated one from the Alexandria database", "space_group": "I4/m", "cell": {"a": 10.684, "c": 4.469}, "sites": [["Sc", "2a", 0, 0, 0], ["Sc", "8h", 0.3039, 0.3761, 0], ["Mg", "8h", 0.1077, 0.5974, 0], ["Pt", "8h", 0.0837, 0.2396, 0]]}}, "notes_on_the_results": {"notes": ["The relaxed crystal is itself among the listed phases, one from Alexandria.", "No lower state came from starting with parallel or opposed spins."]}, "run_times": {"relaxation_and_ground_state": ["The learned potential PET-MAD, first guess at the structure, which DFT may not use (13 atoms): 13 s on 4 vCPUs (AMD EPYC).", "r²SCAN single point, 2 runs (13 atoms): 12 s (160 k-points, light settings) and 28 s (45 k-points, spin-polarised) on 4 vCPUs (AMD EPYC).", "r²SCAN single point, 16 runs: from 6 s (13 atoms, 160 k-points, spin-polarised, light settings) to 25 s (26 atoms, 80 k-points, spin-polarised, light settings) on 16 vCPUs (AMD EPYC), summing to 3.5 min.", "r²SCAN relaxation (13 atoms, 160 k-points, 5 steps): 12 s on 16 vCPUs (AMD EPYC).", "r²SCAN single point with band energies (13 atoms, 180 k-points, bands at 166 k-points): 16 s on 16 vCPUs (AMD EPYC).", "r²SCAN single point with density of states (13 atoms, 81 k-points, 648-point k-mesh for the density of states): 12 s on 16 vCPUs (AMD EPYC).", "r²SCAN+SOC single point with density of states (13 atoms, 81 k-points, 648-point k-mesh for the density of states): 29 s on 16 vCPUs (AMD EPYC).", "Together these used 77 vCPU-minutes."]}}